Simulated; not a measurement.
{"formula": "TiPt3Cu2", "space_group": "Cmmm", "property": "plasma frequency and Fermi velocity", "method": {"name": "r²SCAN", "program": "The DFT code and BoltzTraP2 26.3.1", "known_error": "In our tests on 28 metals, its plasma frequencies missed the measured ones by 13% in the median and were mostly too high, most of all in the magnets Fe and FeSn, at 1.7 and 2.6 times the measured."}, "notes": ["BoltzTraP2 interpolated the bands from 375 irreducible k-points. The sums over the Fermi surface are at 300 K, without spin–orbit coupling. The plasma frequency is Drude's, unscreened. All electrons are taken to have one mean free path λ, which isn't calculated. Correlations that make electrons heavier are left out."], "values": {"plasma_frequency_eV": 4.52, "rms_fermi_velocity_1e5_m_per_s": 5.27, "resistivity_times_mean_free_path_1e-16_ohm_m2": 13.9, "lowest_plasma_frequency_eV": 4.02, "highest_plasma_frequency_eV": 4.76, "resistivity_times_mean_free_path_along_best_axis_1e-16_ohm_m2": 12.6, "resistivity_times_mean_free_path_along_worst_axis_1e-16_ohm_m2": 17.0}, "structure": {"cell": {"a": 3.933, "b": 11.79, "c": 3.615}, "sites": [["Ti", "2a", 0, 0, 0], ["Pt", "2c", 0.5, 0, 0.5], ["Pt", "4j", 0, 0.1666, 0.5], ["Cu", "4i", 0, 0.3339, 0]], "relaxed_in": "r²SCAN", "starting_structure": "a calculated one from the Alexandria database"}, "ground_state": {"method": "r²SCAN", "program": "dft", "energy_above_hull_meV_per_atom": 16, "magnetic_order": "none"}, "notes_on_the_results": {"notes": ["The plasma frequency is 4.76 eV along a, 4.74 along c and 4.02 along b, with a root mean square of 4.52. On their own k-mesh, these sums have 0.39 states per eV and atom at the Fermi level.", "The resistivity times λ is 12.6 × 10⁻¹⁶ Ω m² along a, 13.0 along c and 17.0 along b, with a harmonic mean of 13.9."]}, "run_times": {"this_property": ["r²SCAN single point with band energies, 3 runs (6 atoms, 540 k-points): from 16 s (bands at 156 k-points) to 22 s (bands at 375 k-points) on 4 vCPUs (AMD EPYC), summing to 54 s.", "BoltzTraP2, band interpolation and Boltzmann transport, 2 runs (6 atoms, 4 bands): 8 s (156 irreducible k-points) and 9 s (375 irreducible k-points) on 4 vCPUs (AMD EPYC).", "Together these used 4.7 vCPU-minutes."]}}